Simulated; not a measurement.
{"formula": "C14H12Br2N8O4Pd", "space_group": "P-1", "property": "Bader charges", "method": {"name": "r²SCAN+rVV10, with Bader's analysis of the density", "program": "our DFT code", "known_error": "In our tests on over 100 crystals, our DFT code's and VASP's mean charges of an element differed by 0.01 e in the median, and by about 0.3 e at most, in perchlorates, where our DFT code's match a calculation with all the electrons."}, "notes": ["Sites are numbered by element in the order of the structure's list, and are given only where an element's atoms differ by 0.05 e or more.", "A Bader charge is not an oxidation state: in a salt it's usually smaller, and in an alloy it also counts how the atoms share the space.", "Our own script averages the atoms' charges, and gives any maximum of the density on a bond between two like atoms of a non-metal or metalloid to those atoms."], "caution": "The crystal's structure or ground state is in some doubt; see the notes after the results.", "structure": {"cell": {"a": 6.5, "b": 7.519, "c": 10.476, "alpha": 93.54, "beta": 108.45, "gamma": 111.07}, "sites": [["Pd", "1a", 0, 0, 0], ["C", "2i", 0.0714, 0.2888, 0.2651], ["C", "2i", 0.274, 0.3524, 0.2203], ["C", "2i", 0.2794, 0.599, 0.435], ["C", "2i", 0.34, 0.5306, 0.8461], ["C", "2i", 0.3402, 0.1554, 0.5531], ["C", "2i", 0.4701, 0.2932, 0.085], ["C", "2i", 0.4688, 0.5295, 0.2869], ["O", "2i", 0.1011, 0.8646, 0.7801], ["O", "2i", 0.2754, 0.7027, 0.5287], ["N", "2i", 0.0957, 0.4223, 0.3712], ["N", "2i", 0.2779, 0.2392, 0.1179], ["N", "2i", 0.3397, 0.4117, 0.7473], ["N", "2i", 0.4685, 0.6497, 0.3916], ["H", "2i", 0.0406, 0.6184, 0.5915], ["H", "2i", 0.171, 0.1671, 0.5304], ["H", "2i", 0.1848, 0.4835, 0.8748], ["H", "2i", 0.3542, 0.0946, 0.461], ["H", "2i", 0.359, 0.0644, 0.6295], ["H", "2i", 0.4718, 0.1986, 0.0034], ["Br", "2i", 0.1967, 0.8, 0.1197]], "relaxed_in": "r²SCAN+rVV10", "starting_structure": "a measured one from the Crystallography Open Database"}, "values": {"mean_charges_e": {"Pd": 0.74, "C": 0.94, "O": -1.21, "N": -1.28, "H": 0.18, "Br": -0.49}, "charges_of_unlike_sites_e": {"C1": 1.54, "C2": 0.56, "C3": 1.98, "C4": 0.6, "C5": 0.28, "C6": 0.54, "C7": 1.06, "O1": -1.19, "O2": -1.24, "N1": -1.34, "N2": -1.24, "N3": -1.24, "N4": -1.3, "H1": 0.53, "H2": 0.07, "H3": 0.14, "H4": 0.09, "H5": 0.11, "H6": 0.16}, "mean_basin_volumes_Å3": {"Pd": 17.2, "C": 7.4, "O": 18.4, "N": 12.8, "H": 5.4, "Br": 38.7}}, "ground_state": {"method": "r²SCAN+rVV10", "program": "our DFT code", "energy_above_hull_meV_per_atom": 190, "magnetic_order": "none"}, "notes_on_the_results": {"notes": ["The remaining notes are on the crystal's structure and ground state.", "Its volume ends 6% smaller than in the measured structure from which it began. The calculation leaves out thermal and zero-point expansion.", "In our tests on crystals of molecules, so narrow a gap in r²SCAN+rVV10 was typically 25 to 40% narrower than HSE06's."]}, "run_times": {"this_property": ["Our DFT code, r²SCAN+rVV10 single point with Bader charges (41 atoms, 100 k-points): 26 s on 16 vCPUs (AMD EPYC)."]}}